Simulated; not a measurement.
{"formula": "Ni3Pt", "space_group": "Cmmm", "property": "Bader charges", "method": {"name": "r²SCAN, with Bader's analysis of the density", "program": "our DFT code", "known_error": "In our tests on over 100 crystals, our DFT code's and VASP's mean charges of an element differed by 0.01 e in the median, and by about 0.3 e at most, in perchlorates, where our DFT code's match a calculation with all the electrons."}, "notes": ["Sites are numbered by element in the order of the structure's list, and are given only where an element's atoms differ by 0.05 e or more.", "A Bader charge is not an oxidation state: in a salt it's usually smaller, and in an alloy it also counts how the atoms share the space.", "Our own script averages the atoms' charges, and gives any maximum of the density on a bond between two like atoms of a non-metal or metalloid to those atoms.", "Electrons between the atoms, as in an electride, count as an atom's unless the density has a maximum there.", "The values leave out spin–orbit coupling.", "The remaining notes are on the crystal's structure and ground state.", "r²SCAN can give a metal moments that are too large, or that the real one lacks, and can choose the wrong order."], "values": {"mean_charges_e": {"Ni": 0.21, "Pt": -0.62}, "charges_of_unlike_sites_e": {"Ni1": 0.25, "Ni2": 0.2, "Ni3": 0.17}, "mean_basin_volumes_Å3": {"Ni": 10.3, "Pt": 16.5}}, "structure": {"cell": {"a": 5.127, "b": 10.31, "c": 3.597}, "sites": [["Ni", "4e", 0.25, 0.25, 0], ["Ni", "4g", 0.2366, 0, 0], ["Ni", "4j", 0, 0.1214, 0.5], ["Pt", "4j", 0, 0.3711, 0.5]], "relaxed_in": "r²SCAN", "starting_structure": "a calculated one from the Alexandria database"}, "ground_state": {"method": "r²SCAN", "program": "our DFT code", "energy_above_hull_meV_per_atom": 13, "magnetic_order": "ferromagnetic"}, "notes_on_the_results": {"notes": ["The remaining notes are on the crystal's structure and ground state.", "The crystal lies 13 meV per atom above another structure of this formula, one from the Materials Project in space group Pm-3m."]}, "run_times": {"this_property": ["Our DFT code, r²SCAN single point with Bader charges (8 atoms, 896 k-points, spin-polarised): 34 s on 16 vCPUs (AMD EPYC)."]}}